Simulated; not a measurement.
{"material": "amorphous Tm₀.₈Ta₀.₂O₁.₇ on monolayer MoS₂", "family": "amorphous insulators on monolayer channels", "design": {"channel": "MoS2", "host": "Tm", "guest": "Ta", "share": 0.2, "nitrogen": 0}, "what": "one periodic stack of amorphous Tm₀.₈Ta₀.₂O₁.₇ and monolayer MoS₂, with two interfaces", "formula": "Mo12Ta8Tm32H8O72S24", "method": "A stack is periodic, with one perfect trigonal prismatic sheet of 12 formula units between the two faces of a film of the insulator. The film was melted and quenched alone by the learned potential PET-MAD, with every mass set to 25 u, and four hydrogens on each face, which extra anions balance (two H₂O in an oxide). Restraints kept it within 21 Å, the anions apart, and each hydrogen on an anion near its face. That potential, with D3's dispersion, laid the sheet on the film and set the stack's height. Then r²SCAN+rVV10 relaxed its atoms for up to about eight steps at Γ, and r²SCAN at one other k-point lined up the sheet and the film's middle by the potentials at their atoms. The insulator's edges are medians over 6 cells of the glass alone, which PET-MAD quenched and r²SCAN relaxed. They are from PBE0 with 1/ε∞ of exact exchange, in one snapshot of PET-MAD's zero-point and 300 K vibrations. The sheet is cut from the 2H crystal, as r²SCAN+rVV10 relaxes that. Its edges are the free sheet's in HSE06, each moved as spin–orbit coupling moves r²SCAN's. The code is our DFT code, but for the crystal, the spin–orbit shifts and the glass's ε∞, which are VASP's.", "check_against_measurements": {"summary": "This method failed its check, against 20 barriers for holes by photoemission on MoS₂ and WS₂ of one or more layers. A change of insulator was 1.31 eV off (root mean square), where 0.5 was allowed and predicting no change gives 1.28. The values were 1.0 eV off, and the worst, one each of TiO₂ and ZnO, 2.5 eV. Three changes of channel on silica were 0.95 eV off, against 0.57. Six conduction edges by internal photoemission were from 0.4 eV too low to 1.4 eV too high. These figures are from before hydrogen was tethered to the anions in the melt. The channel's gap, which the barrier for electrons subtracts, is unchecked, as are the density, the permittivity and the bonds.", "properties": {}}, "known_limit": "Where our DFT code holds a lanthanide's 4f shell in the core, it uses pslibrary's PAW files with an added f projector. That projector was set by agreement with VASP, so a repeat in VASP isn't wholly independent.", "caveats": ["The barriers rest on the dipoles of the film's faces, which the potential and the assumed amount of hydrogen set, and the standard errors leave that out. The potential feels no long-range field, and nothing keeps a film unpolarised. So a stack's barriers are for the film's middle, between faces whose own can differ by 2 eV. An insulator that is grown on a sheet may meet it quite differently, and its screening of the sheet's gap isn't included.", "A stack has a gap if r²SCAN gives it over 0.3 eV at its one k-point. The others are averaged in, and the mean is unsound if they are the majority.", "The learned potential treated Tm as Lu. DFT has Tm with its 4f shell in the core, so the edges leave out any 4f levels.", "By our own rule, a cell is partly crystallised if its cations' strongest Bragg peak is over half a perfect crystal's. Glassy ones have 0.15 to 0.4 of it, and some lie between.", "The hybrid's gaps of these glasses can miss those of real films by about 2 eV either way. Silica's is 9.9 eV against a measured 8.9 (Afanas'ev and Stesmans, 2000).", "The quick quench leaves defects in some films, such as molecules of water, or silicon with under four anions."], "this_stack": {"electron_barrier_ev": 2.966, "hole_barrier_ev": 0.792, "r2scan_gap_at_one_k_point_ev": 1.803}, "mean_of_all_stacks": {"electron_barrier_ev": 3.018, "hole_barrier_ev": 0.741, "percent_with_a_gap": 100.0}, "partly_crystallised": false, "strongest_bragg_peak_of_the_cations": 0.477, "closest_pair_across_without_hydrogen": {"atoms": "S–O", "angstrom": 2.95}, "hydrogens_on_no_anion": 0, "oxygens_with_two_or_more_hydrogens": 1, "quench_ps": 14.1, "structure_from_learned_potential": {"lattice_angstrom": [[11.0, 0.0, 0.0], [-5.5, 9.526, 0.0], [0.0, 0.0, 24.32]], "sites_fractional": [["Mo", 0.1777, 0.6624, 0.0688], ["S", 0.8433, 0.3292, 0.0058], ["S", 0.8427, 0.3304, 0.1337], ["Mo", 0.3422, 0.997, 0.0688], ["S", 0.0101, 0.6632, 0.0051], ["S", 0.0136, 0.6652, 0.1317], ["Mo", 0.1756, 0.1631, 0.0696], ["S", 0.8435, 0.8314, 0.0051], ["S", 0.8431, 0.8298, 0.1333], ["Mo", 0.3419, 0.4953, 0.0691], ["S", 0.0095, 0.1632, 0.006], ["S", 0.0095, 0.1631, 0.134], ["Mo", 0.5105, 0.8311, 0.0692], ["S", 0.1753, 0.4943, 0.0054], ["S", 0.177, 0.4972, 0.1335], ["Mo", 0.5087, 0.3288, 0.0689], ["S", 0.1759, 0.9979, 0.0051], ["S", 0.1764, 0.997, 0.1331], ["Mo", 0.6779, 0.6644, 0.0687], ["S", 0.3419, 0.3289, 0.0053], ["S", 0.343, 0.3299, 0.1334], ["Mo", 0.8436, 0.9966, 0.0697], ["S", 0.5107, 0.6633, 0.0058], ["S", 0.5098, 0.6633, 0.1315], ["Mo", 0.6762, 0.1626, 0.0696], ["S", 0.3433, 0.8308, 0.0056], ["S", 0.3428, 0.8309, 0.1327], ["Mo", 0.8431, 0.4961, 0.0691], ["S", 0.5102, 0.163, 0.0051], ["S", 0.5077, 0.1617, 0.1326], ["Mo", 0.0099, 0.8313, 0.0689], ["S", 0.6765, 0.4965, 0.0051], ["S", 0.6747, 0.4968, 0.1322], ["Mo", 0.0097, 0.3293, 0.0699], ["S", 0.6777, 0.9971, 0.0055], ["S", 0.6767, 0.9963, 0.1338], ["Tm", 0.0784, 0.4944, 0.6398], ["O", 0.7037, 0.7852, 0.476], ["Tm", 0.3781, 0.1623, 0.6065], ["Tm", 0.7046, 0.568, 0.6217], ["Ta", 0.3006, 0.5638, 0.534], ["O", 0.9673, 0.1735, 0.6142], ["Tm", 0.6778, 0.9438, 0.7297], ["O", 0.895, 0.0576, 0.737], ["Tm", 0.505, 0.7979, 0.4278], ["Tm", 0.1224, 0.4714, 0.4197], ["O", 0.1272, 0.5826, 0.5541], ["Tm", 0.9046, 0.5211, 0.5343], ["O", 0.1438, 0.1112, 0.7648], ["Tm", 0.2972, 0.2727, 0.3592], ["O", 0.722, 0.7807, 0.7529], ["O", 0.0994, 0.8151, 0.3151], ["O", 0.2928, 0.6668, 0.4647], ["O", 0.7372, 0.5046, 0.7125], ["Tm", 0.0426, 0.8421, 0.6059], ["O", 0.5061, 0.9838, 0.2552], ["Tm", 0.6357, 0.7953, 0.5712], ["O", 0.8272, 0.7864, 0.5817], ["Tm", 0.6521, 0.2704, 0.6884], ["O", 0.6346, 0.6755, 0.8631], ["O", 0.7544, 0.6987, 0.3265], ["Tm", 0.0728, 0.7421, 0.4023], ["O", 0.733, 0.1366, 0.3152], ["O", 0.6984, 0.4837, 0.5443], ["O", 0.5366, 0.6956, 0.2589], ["Tm", 0.3136, 0.8571, 0.302], ["O", 0.0957, 0.0209, 0.5594], ["O", 0.8947, 0.6875, 0.7886], ["O", 0.3993, 0.2655, 0.4292], ["O", 0.9675, 0.1083, 0.4801], ["Tm", 0.6365, 0.5762, 0.783], ["O", 0.0081, 0.8305, 0.697], ["O", 0.7237, 0.0133, 0.5416], ["O", 0.7139, 0.534, 0.4265], ["O", 0.9003, 0.3009, 0.3988], ["O", 0.614, 0.4006, 0.8423], ["O", 0.4359, 0.406, 0.2922], ["O", 0.9319, 0.6042, 0.6308], ["O", 0.2422, 0.6943, 0.6588], ["O", 0.6334, 0.3089, 0.3525], ["Ta", 0.3325, 0.1933, 0.7456], ["Tm", 0.5193, 0.421, 0.4914], ["O", 0.7098, 0.8799, 0.3782], ["Tm", 0.459, 0.0008, 0.7835], ["Tm", 0.3426, 0.5892, 0.308], ["Ta", 0.5845, 0.1605, 0.2915], ["O", 0.5706, 0.0054, 0.4444], ["O", 0.9636, 0.5355, 0.4481], ["O", 0.8745, 0.5293, 0.3419], ["Tm", 0.9421, 0.9059, 0.766], ["Tm", 0.3833, 0.443, 0.6603], ["O", 0.5821, 0.9145, 0.8256], ["O", 0.1965, 0.3941, 0.3549], ["Ta", 0.7884, 0.4053, 0.4054], ["O", 0.4008, 0.0923, 0.7034], ["Tm", 0.2454, 0.8099, 0.5183], ["O", 0.4046, 0.157, 0.8094], ["O", 0.4068, 0.0793, 0.3336], ["O", 0.4163, 0.7729, 0.5611], ["Tm", 0.4549, 0.1065, 0.4216], ["O", 0.0365, 0.551, 0.7322], ["O", 0.6527, 0.1297, 0.7457], ["O", 0.6662, 0.9546, 0.6413], ["O", 0.6256, 0.3036, 0.2433], ["O", 0.48, 0.5833, 0.5255], ["O", 0.5317, 0.3598, 0.6424], ["O", 0.2575, 0.7959, 0.8004], ["O", 0.2329, 0.4352, 0.5957], ["Tm", 0.787, 0.1401, 0.4698], ["O", 0.863, 0.5998, 0.2396], ["Tm", 0.0628, 0.2086, 0.6944], ["O", 0.0964, 0.1113, 0.3449], ["O", 0.2807, 0.9334, 0.5919], ["Ta", 0.506, 0.7298, 0.8483], ["Tm", 0.2692, 0.6496, 0.7408], ["O", 0.3549, 0.2767, 0.5442], ["Tm", 0.4269, 0.8898, 0.6375], ["Tm", 0.6529, 0.9056, 0.2951], ["O", 0.9316, 0.8253, 0.4113], ["O", 0.1605, 0.6272, 0.3582], ["Tm", 0.6844, 0.4929, 0.2932], ["Ta", 0.778, 0.1492, 0.6005], ["O", 0.6689, 0.2779, 0.4595], ["Tm", 0.0328, 0.5818, 0.2793], ["O", 0.2032, 0.4044, 0.4866], ["O", 0.8707, 0.0047, 0.2788], ["O", 0.2489, 0.2073, 0.6651], ["O", 0.5094, 0.6001, 0.3977], ["Ta", 0.9323, 0.6355, 0.72], ["Tm", 0.125, 0.2199, 0.5437], ["Ta", 0.7086, 0.7061, 0.4027], ["O", 0.8489, 0.3096, 0.6551], ["O", 0.4288, 0.6185, 0.7873], ["O", 0.1924, 0.4312, 0.7026], ["Tm", 0.9609, 0.9012, 0.3224], ["O", 0.4409, 0.3909, 0.7452], ["O", 0.2465, 0.6711, 0.2552], ["O", 0.4439, 0.7964, 0.3447], ["O", 0.3575, 0.6751, 0.8993], ["O", 0.8516, 0.2892, 0.5413], ["O", 0.4493, 0.8531, 0.7226], ["O", 0.0273, 0.7547, 0.5201], ["Tm", 0.9617, 0.2021, 0.3237], ["O", 0.0081, 0.3697, 0.2649], ["Tm", 0.9316, 0.9012, 0.4978], ["O", 0.5858, 0.1357, 0.6147], ["O", 0.5574, 0.6364, 0.6378], ["O", 0.2613, 0.908, 0.4394], ["H", 0.4113, 0.3701, 0.2552], ["H", 0.5298, 0.6816, 0.2196], ["H", 0.847, 0.5989, 0.2009], ["H", 0.9897, 0.3413, 0.2269], ["H", 0.6265, 0.419, 0.8811], ["H", 0.1891, 0.7661, 0.829], ["H", 0.5332, 0.3041, 0.8366], ["H", 0.3423, 0.7194, 0.9309]]}, "structure_after_r2scan": {"lattice_angstrom": [[11.0, 0.0, 0.0], [-5.5, 9.526, 0.0], [0.0, 0.0, 24.32]], "sites_fractional": [["Mo", 0.2152, 0.6683, 0.0686], ["S", 0.8819, 0.3349, 0.0042], ["S", 0.8796, 0.335, 0.1323], ["Mo", 0.3817, 0.0023, 0.0689], ["S", 0.0493, 0.6696, 0.0042], ["S", 0.0483, 0.6679, 0.1325], ["Mo", 0.2146, 0.1686, 0.0693], ["S", 0.8829, 0.8364, 0.0041], ["S", 0.8812, 0.8353, 0.1329], ["Mo", 0.3809, 0.5014, 0.0684], ["S", 0.0483, 0.1687, 0.0049], ["S", 0.0473, 0.1683, 0.1335], ["Mo", 0.548, 0.8349, 0.0682], ["S", 0.2132, 0.5003, 0.0048], ["S", 0.2151, 0.5019, 0.1333], ["Mo", 0.548, 0.3355, 0.0677], ["S", 0.2148, 0.0025, 0.0049], ["S", 0.2153, 0.0018, 0.1335], ["Mo", 0.716, 0.6693, 0.0678], ["S", 0.3798, 0.3345, 0.0042], ["S", 0.3829, 0.3361, 0.133], ["Mo", 0.8813, 0.0018, 0.0687], ["S", 0.5485, 0.668, 0.0042], ["S", 0.549, 0.6677, 0.1316], ["Mo", 0.7141, 0.1679, 0.0679], ["S", 0.3814, 0.8365, 0.0048], ["S", 0.3817, 0.8346, 0.1327], ["Mo", 0.8817, 0.5021, 0.0678], ["S", 0.5474, 0.168, 0.0038], ["S", 0.5493, 0.1706, 0.1317], ["Mo", 0.0485, 0.8357, 0.0688], ["S", 0.7151, 0.5021, 0.0033], ["S", 0.7148, 0.502, 0.1315], ["Mo", 0.0478, 0.3349, 0.0691], ["S", 0.7146, 0.0009, 0.004], ["S", 0.7141, 0.0017, 0.1328], ["Tm", 0.0759, 0.4864, 0.6418], ["O", 0.6991, 0.7865, 0.4808], ["Tm", 0.3721, 0.1526, 0.6057], ["Tm", 0.7029, 0.5688, 0.6254], ["Ta", 0.291, 0.5563, 0.534], ["O", 0.956, 0.172, 0.6154], ["Tm", 0.6797, 0.9321, 0.7245], ["O", 0.894, 0.0503, 0.7422], ["Tm", 0.4415, 0.8184, 0.422], ["Tm", 0.0984, 0.4508, 0.423], ["O", 0.1148, 0.5734, 0.5579], ["Tm", 0.8912, 0.5003, 0.5383], ["O", 0.144, 0.1008, 0.766], ["Tm", 0.273, 0.2629, 0.3561], ["O", 0.7284, 0.7686, 0.7443], ["O", 0.0827, 0.8077, 0.3204], ["O", 0.2622, 0.6507, 0.4675], ["O", 0.7355, 0.4966, 0.7146], ["Tm", 0.0363, 0.8406, 0.6121], ["O", 0.453, 0.0224, 0.238], ["Tm", 0.6249, 0.7863, 0.5698], ["O", 0.8242, 0.7879, 0.5854], ["Tm", 0.6508, 0.2675, 0.6851], ["O", 0.6538, 0.6891, 0.86], ["O", 0.714, 0.73, 0.3251], ["Tm", 0.0537, 0.7307, 0.4085], ["O", 0.6983, 0.1217, 0.3014], ["O", 0.6996, 0.4984, 0.5457], ["O", 0.4952, 0.705, 0.2543], ["Tm", 0.2912, 0.8774, 0.2904], ["O", 0.0942, 0.0148, 0.561], ["O", 0.8924, 0.6792, 0.792], ["O", 0.3735, 0.2668, 0.428], ["O", 0.9722, 0.0933, 0.4783], ["Tm", 0.6308, 0.5681, 0.7807], ["O", 0.0157, 0.8301, 0.703], ["O", 0.7165, 0.0007, 0.5384], ["O", 0.6542, 0.5373, 0.4107], ["O", 0.8699, 0.279, 0.3973], ["O", 0.6071, 0.3963, 0.8411], ["O", 0.4251, 0.4327, 0.3], ["O", 0.9319, 0.6104, 0.6353], ["O", 0.2452, 0.6833, 0.661], ["O", 0.6218, 0.2906, 0.3567], ["Ta", 0.3314, 0.1832, 0.7447], ["Tm", 0.5141, 0.4157, 0.492], ["O", 0.7052, 0.9213, 0.3883], ["Tm", 0.4719, 0.0006, 0.7825], ["Tm", 0.3209, 0.5981, 0.315], ["Ta", 0.5607, 0.1711, 0.2857], ["O", 0.5615, 0.0272, 0.4454], ["O", 0.9423, 0.5169, 0.4514], ["O", 0.8574, 0.5367, 0.3539], ["Tm", 0.9398, 0.8975, 0.7721], ["Tm", 0.3765, 0.4315, 0.6574], ["O", 0.5979, 0.9168, 0.8228], ["O", 0.1655, 0.3819, 0.3518], ["Ta", 0.7727, 0.3858, 0.4089], ["O", 0.4027, 0.0841, 0.7023], ["Tm", 0.2318, 0.7996, 0.5227], ["O", 0.4095, 0.1517, 0.8085], ["O", 0.383, 0.0956, 0.3306], ["O", 0.4044, 0.7653, 0.5604], ["Tm", 0.4424, 0.1192, 0.4187], ["O", 0.0398, 0.5501, 0.7357], ["O", 0.6594, 0.1246, 0.7402], ["O", 0.6588, 0.9507, 0.6375], ["O", 0.6126, 0.3391, 0.2509], ["O", 0.4704, 0.5783, 0.5244], ["O", 0.5275, 0.3535, 0.6421], ["O", 0.2897, 0.7817, 0.8127], ["O", 0.2245, 0.427, 0.5956], ["Tm", 0.7787, 0.0888, 0.4595], ["O", 0.8462, 0.6274, 0.254], ["Tm", 0.0585, 0.1947, 0.6957], ["O", 0.0717, 0.1016, 0.342], ["O", 0.2686, 0.9217, 0.596], ["Ta", 0.5188, 0.7338, 0.8477], ["Tm", 0.2734, 0.6389, 0.7424], ["O", 0.3496, 0.2738, 0.5459], ["Tm", 0.422, 0.8842, 0.6392], ["Tm", 0.6428, 0.8946, 0.3005], ["O", 0.9036, 0.8117, 0.4098], ["O", 0.1439, 0.6147, 0.3638], ["Tm", 0.6655, 0.5093, 0.3126], ["Ta", 0.7684, 0.1451, 0.593], ["O", 0.6385, 0.3084, 0.4636], ["Tm", 0.0094, 0.5813, 0.2874], ["O", 0.1941, 0.3949, 0.4867], ["O", 0.855, 0.0009, 0.276], ["O", 0.2439, 0.1938, 0.6656], ["O", 0.4797, 0.6507, 0.3915], ["Ta", 0.932, 0.631, 0.7226], ["Tm", 0.1182, 0.2122, 0.5439], ["Ta", 0.6785, 0.7248, 0.4066], ["O", 0.8394, 0.324, 0.6404], ["O", 0.44, 0.6158, 0.788], ["O", 0.1884, 0.4193, 0.7041], ["Tm", 0.9405, 0.8894, 0.321], ["O", 0.436, 0.3807, 0.7441], ["O", 0.2172, 0.6718, 0.2578], ["O", 0.4262, 0.8337, 0.3368], ["O", 0.3876, 0.6775, 0.908], ["O", 0.8396, 0.2697, 0.5294], ["O", 0.451, 0.8456, 0.7239], ["O", 0.0172, 0.7445, 0.5163], ["Tm", 0.9387, 0.1953, 0.3197], ["O", 0.9667, 0.3664, 0.2651], ["Tm", 0.9264, 0.8854, 0.5012], ["O", 0.5799, 0.1298, 0.6099], ["O", 0.5483, 0.6289, 0.638], ["O", 0.269, 0.8946, 0.4381], ["H", 0.4213, 0.4179, 0.2606], ["H", 0.4541, 0.7155, 0.2208], ["H", 0.8125, 0.6108, 0.2165], ["H", 0.9069, 0.3282, 0.2331], ["H", 0.636, 0.4105, 0.8791], ["H", 0.2082, 0.7638, 0.8335], ["H", 0.5287, 0.2971, 0.8352], ["H", 0.3129, 0.6978, 0.9027]]}, "definitions": "The barrier for holes is the channel's valence edge less the insulator's, and that for electrons is the insulator's conduction edge less the channel's. By our own rule, the glass's valence edge passes over one filled level for every 20 anions, which in oxides usually puts it 0.2 to 0.7 eV under the highest, and with nitrogen can put it further. Its conduction edge passes over up to as many empty levels that are spread over fewer than ten atoms.", "run_times": ["r²SCAN and HSE06 on the channel in our DFT code, 2 runs (3 to 12 atoms): 8 to 30 s each on 16 vCPUs (AMD EPYC, Intel Xeon).", "melt, quench and vibrations of the glass with PET-MAD, 6 runs (97 atoms): 732 to 1,465 s each on 4 vCPUs (AMD EPYC, Intel Xeon).", "r²SCAN relaxation of the glass in our DFT code, 6 runs (97 atoms): 130 to 481 s each on 16 vCPUs (AMD EPYC, Intel Xeon).", "levels of the glass in our DFT code, once with HSE06 and twice with dielectric-dependent PBE0, 6 runs (97 atoms): 181 to 296 s each on 16 vCPUs (AMD EPYC).", "melt and quench of the film with PET-MAD, 16 runs (120 atoms): 711 to 1,988 s each on 4 vCPUs (AMD EPYC, Intel Xeon).", "relaxation of the sheet on the film with PET-MAD and D3, 16 runs (156 atoms): 234 to 1,237 s each on 4 vCPUs (AMD EPYC, Intel Xeon).", "r²SCAN+rVV10 relaxation of the stack in our DFT code, 16 runs (156 atoms): 74 to 177 s each on 16 vCPUs (AMD EPYC, Intel Xeon)."]}